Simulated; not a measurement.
{"formula": "MgGe(PO4)2", "space_group": "C2/m", "property": "surface energy and band edges", "of": {"face": "(1 1 -2)", "termination": "2 O, with PO2 at 0.43 Å beneath it as cut"}, "method": {"name": "r²SCAN on a slab, with HSE06 for the band edges that are marked so", "program": "dft", "known_error": "In our tests on ten faces, ionisation energies were on average 0.4 eV off in HSE06 and 0.8 in r²SCAN, and up to 1.1 and 1.7 too low (MgO), and seven faces' affinities 0.3 and 0.4 eV off on average, and up to 0.9 and 1.2; the surface energy is untested."}, "notes": ["The band edges are the crystal's own, and leave out the face's states in the gap.", "The cut breaks 4.1 Ge–O (1.92 Å), 4.1 Mg–O (2.22 Å) and 4.1 P–O (1.53 Å) bonds per nm², for the two new faces together.", "The slab is bare and stoichiometric. A learned potential (PET-OMat) chose its cut and starting positions, from which r²SCAN relaxed it, with its middle held. A reconstruction may have been missed.", "The remaining notes are on the crystal's structure and ground state.", "The gap in r²SCAN is typically 20 to 30% too narrow, by our tests."], "caution": "Some of these results are doubtful; see the notes after them.", "values": {"surface_energy_J_per_m2": 0.67, "ionisation_energy_eV": 8.24, "electron_affinity_eV": 3.92, "ionisation_energy_hse06_eV": 9.11, "electron_affinity_hse06_eV": 3.59, "gap_at_face_eV": 3.35, "filled_surface_states_above_valence_top_eV": 0.81, "empty_surface_states_below_conduction_bottom_eV": 0.15, "tensile_surface_stress_averaged_over_directions_N_per_m": -0.6, "outer_atoms_move_out_from_slab_middle_A": {"O": {"least": 0.32, "greatest": 0.97}}}, "structure": {"cell": {"a": 7.677, "b": 5.141, "c": 6.363, "beta": 91.11}, "sites": [["Mg", "2a", 0, 0, 0], ["Ge", "2c", 0, 0, 0.5], ["P", "4i", 0.3489, 0, 0.2656], ["O", "4i", 0.2349, 0, 0.4608], ["O", "4i", 0.2527, 0, 0.0609], ["O", "8j", 0.0312, 0.2522, 0.7204]], "relaxed_in": "r²SCAN", "starting_structure": "a calculated one, made by putting other elements into a structure from the Materials Project or the Crystallography Open Database and relaxing it with the learned potential PET-OMat", "slab": {"atoms": 72, "thickness_A": 15.4, "surface_cell": {"a": 4.62, "b": 10.66, "gamma": 96.5}}}, "ground_state": {"method": "r²SCAN", "program": "dft", "energy_above_hull_meV_per_atom": 29, "magnetic_order": "none"}, "notes_on_the_results": {"notes": ["Relaxing forms new P–O bonds of 1.65 Å in place of severed ones.", "It moves O atoms by up to 2.5 Å, so the values are of a face that has rearranged, and may no longer end as it was cut.", "The surface energy isn't converged with thickness: a thinner slab gives 0.78 J/m².", "The surface stress isn't converged with thickness: a thinner slab gives 0.6 N/m."]}, "run_times": {"this_property": ["The learned potential PET-OMat, first guess at the structure, which DFT may not use (12 atoms): 9 s on 4 vCPUs (AMD EPYC).", "The learned potential PET-OMat, screening and relaxations of candidate slabs, 3 runs (at most 128 atoms): from 2.6 min (1 face) to 11 min (13 faces) on 16 vCPUs, summing to 17 min.", "r²SCAN relaxation in a fixed cell, 6 runs (8 k-points, cell with vacuum): from 31 s (48 atoms, 8 steps) to 83 s (96 atoms, 7 steps) on 16 vCPUs (Intel Xeon), summing to 5.2 min.", "r²SCAN single point, 10 runs: from 12 s (24 atoms, 60 k-points) to 53 s (72 atoms, 15 k-points, cell with vacuum) on 16 vCPUs (Intel Xeon), summing to 4.6 min.", "r²SCAN single point, 2 runs (12 atoms): 9 s (100 k-points) and 10 s (120 k-points) on 4 vCPUs (Intel Xeon).", "r²SCAN single point with band energies, 3 runs (cell with vacuum): from 77 s (72 atoms, 10 k-points, bands at 22 k-points) to 2.1 min (96 atoms, 12 k-points, bands at 18 k-points) on 16 vCPUs (Intel Xeon), summing to 4.9 min.", "r²SCAN single point with band energies, 2 runs (12 atoms, bands at 1 k-point): 7 s (48 k-points) and 8 s (64 k-points) on 4 vCPUs (Intel Xeon).", "HSE06 single point with band energies (12 atoms, 48 k-points, bands at 2 k-points): 8 s on 16 vCPUs (AMD EPYC).", "HSE06 single point, 3 runs (6 k-points, cell with vacuum): from 46 s (48 atoms) to 3.0 min (60 atoms) on 16 vCPUs (Intel Xeon), summing to 5.5 min.", "Together these used 10 vCPU-hours.", "These runs were for 3 cuts of its faces together."]}}